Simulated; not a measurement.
{"material": "amorphous SiO₂/largely crystalline HfO₂ with an oxide layer of 75% Pb and 25% V", "family": "dipole layers between amorphous silica and largely crystalline hafnia", "design": {"dopant": "Pb", "codopant": "V", "share": 25}, "added_cations_1e14_per_cm2": {"Pb": 5.44, "V": 1.81}, "method": "Learned potentials made this structure. NEP89 quenched the two films, and PET-MAD relaxed them, and then, with every mass set to 25 u, melted the middle of the stack at 5000 K, held it at 3200 K for 4.5 ps, cooled it to 1400 K in 9 ps and then to 100 K, and relaxed it. r²SCAN at 500 eV (PAW, Γ point, dipole correction) then relaxed it for up to 12 steps, towards 0.12 eV/Å. Atoms tagged 0 stayed where the potentials put them, and those tagged 2 moved as one body. The undoped stacks' and crystalline oxides' values were calculated beforehand in the DFT code, with the same PAW files. A threshold shift is the vacuum step of a blank, which is the same stack with a layer of HfO₂, less this stack's.", "check_against_measurements": "This method missed its check: for six elements, differences between mean shifts were 0.32 V off, where 0.25 was allowed and predicting no change gives 0.44. That supports a large change's direction, and not its size. The other quantities are unchecked. No measured shift was compared for Pb. No measured shift was compared for V.", "limits": "There is no silicon channel, gate metal or fixed charge, and the layer was put at the interface by hand. The potentials have no explicit long-range electrostatics. PET-MAD's energies favour large dipoles more than r²SCAN's do, so it probably exaggerates differences between layers. The slab's free faces can set its gap. The melt's height is fixed by an assumed volume for each oxide, which the added thickness mostly repeats.", "note": "This is one small glass. Its step scatters from glass to glass by 0.6 to 1.2 V, depending on the layer, so only the mean of many is a prediction. A state's shares are as the DFT code divides it among the atoms, and another division would give other shares.", "zero_of_the_shifts": "The blank only adds HfO₂ to HfO₂, which should shift nothing, yet its vacuum step lies 0.26 ± 0.05 V from that of the stack with no layer, for an unknown cause. So the zero of these shifts is unsure by about that much, and those from the blank were mostly more negative than the measured ones.", "threshold_shift_of_all_cells_V": {"mean": -0.784, "standard_error": 0.07, "cells": 127, "mean_from_the_stack_with_no_layer": -0.523}, "r2SCAN": {"vacuum_step_hafnia_less_silica_eV": 1.274, "slab_gap_eV": 2.788, "highest_filled_state_shares": {"Si": 0.0, "O": 0.74, "Hf": 0.02, "Pb": 0.23, "V": 0.01}, "lowest_empty_state_shares": {"Si": 0.18, "O": 0.58, "Hf": 0.0, "Pb": 0.09, "V": 0.15}, "threshold_shift_V": -3.052, "largest_force_left_eV_per_angstrom": 0.065, "dopants": {"Pb": {"effective_coordination_number": 3.45, "oxygen_bond_angstrom": 2.312, "share_of_its_oxygens_on_Si": 0.0, "share_of_its_oxygens_on_Hf": 0.69}, "V": {"effective_coordination_number": 3.97, "oxygen_bond_angstrom": 1.715, "share_of_its_oxygens_on_Si": 0.0, "share_of_its_oxygens_on_Hf": 0.38}}, "Si_O_Si_bridges": 48, "oxygens_on_one_Si": 0, "O_O_bonds": 0}, "structure_from_the_learned_potentials": {"cell_angstrom": [10.5, 10.5, 30.0], "elements": "Si O O Si O O O O O O O O O O Si O O O O Si O Si O Si O O O Si O O Si O Si Si O O O O O Si O O Si Si Si Si Si O O O O O O Si Si O O O Si Si Si Si O O O O O O Si Si O O O O O Hf O O Hf Hf O O O Hf Hf O Hf O Hf O O Hf O O O O O O O O O O Hf Hf O Hf O Hf Hf Hf O O Hf O O O O O O O O Hf O O O O O O Hf O O Hf O Hf Hf O Hf O Hf Hf Hf O O O Pb O O O O Pb Pb O Pb V O O O O V O Pb Pb O", "tags": "0110000011001011011111110101001001100110111010111110011011000011000001101222211212122212221112222212212111211111211122111211212112221111222121221111111111111111111", "positions_angstrom": [[5.218, 5.362, 8.094], [1.19, 6.017, 11.691], [8.054, 3.886, 9.377], [4.324, 3.213, 6.205], [1.137, 1.319, 6.02], [6.629, 0.207, 6.223], [0.399, 10.289, 8.175], [4.559, 6.758, 7.535], [2.506, 4.408, 9.983], [5.347, 2.479, 19.063], [2.836, 3.386, 5.563], [2.194, 7.564, 6.75], [0.832, 8.086, 10.018], [7.838, 1.337, 8.34], [1.536, 3.228, 9.423], [9.492, 6.084, 10.151], [4.456, 1.588, 6.333], [9.079, 9.288, 9.937], [5.902, 6.868, 11.957], [9.214, 1.528, 12.111], [5.399, 5.42, 9.72], [4.47, 9.771, 9.483], [3.905, 0.279, 10.608], [6.385, 2.564, 12.002], [0.028, 6.51, 5.602], [9.309, 10.432, 12.372], [10.154, 7.907, 7.756], [0.102, 6.959, 10.962], [5.563, 3.87, 5.329], [4.366, 4.037, 7.627], [1.674, 2.112, 12.098], [4.326, 9.26, 6.382], [7.028, 4.199, 6.03], [9.38, 4.796, 9.171], [9.745, 7.842, 12.041], [3.38, 8.829, 8.747], [7.637, 2.713, 6.239], [5.507, 8.733, 10.166], [6.023, 4.156, 12.04], [1.472, 2.885, 6.299], [3.791, 5.571, 11.881], [7.314, 8.992, 12.008], [5.823, 8.47, 11.723], [0.607, 7.782, 6.432], [2.383, 4.925, 11.521], [0.201, 0.11, 6.553], [8.839, 9.114, 11.55], [7.101, 3.878, 17.299], [0.151, 2.02, 12.707], [5.229, 1.598, 12.62], [4.796, 9.441, 12.597], [1.792, 2.91, 7.891], [9.182, 0.542, 6.242], [5.314, 5.476, 11.345], [7.895, 2.285, 9.61], [9.522, 5.233, 7.652], [6.526, 2.106, 10.455], [1.66, 1.983, 10.474], [10.381, 8.952, 8.988], [7.81, 1.194, 6.738], [5.103, 0.162, 6.775], [3.623, 8.076, 7.321], [0.062, 3.811, 9.606], [9.128, 1.761, 10.525], [5.194, 0.178, 8.382], [0.514, 9.245, 5.718], [6.644, 5.122, 7.326], [0.252, 3.848, 5.826], [9.777, 5.136, 6.064], [4.163, 0.422, 12.204], [2.152, 3.622, 12.48], [8.309, 4.967, 5.343], [9.736, 5.14, 18.746], [5.424, 8.473, 22.847], [5.425, 5.754, 22.662], [1.927, 7.009, 24.244], [1.926, 5.755, 22.662], [7.371, 8.426, 17.037], [9.03, 5.824, 20.496], [5.422, 1.753, 24.236], [7.232, 1.846, 20.607], [3.672, 0.46, 24.6], [3.8, 9.881, 20.85], [7.173, 9.591, 23.133], [0.174, 4.346, 23.15], [1.921, 3.228, 22.854], [3.469, 8.483, 19.353], [7.17, 2.9, 24.67], [8.92, 1.753, 24.238], [8.923, 3.232, 22.857], [3.59, 1.907, 20.698], [3.596, 3.414, 19.172], [8.566, 7.539, 19.613], [7.173, 8.155, 24.666], [1.917, 0.505, 22.649], [8.928, 5.76, 22.668], [8.92, 0.506, 22.649], [1.926, 8.475, 22.846], [0.181, 7.108, 20.885], [0.171, 2.9, 24.671], [5.422, 0.502, 22.648], [6.062, 0.106, 18.73], [3.673, 4.343, 23.142], [1.93, 0.757, 20.487], [0.169, 4.509, 21.022], [5.286, 5.972, 20.524], [3.675, 8.157, 24.665], [1.848, 5.94, 20.582], [7.107, 2.076, 18.192], [0.192, 3.317, 19.122], [4.352, 10.387, 15.392], [3.671, 4.581, 21.001], [5.424, 7.007, 24.245], [1.786, 7.293, 18.975], [2.679, 0.962, 12.729], [1.878, 4.649, 19.015], [7.17, 0.459, 24.605], [3.677, 5.712, 24.617], [0.237, 1.888, 20.678], [1.821, 9.773, 19.14], [9.199, 8.718, 14.995], [3.674, 9.592, 23.129], [7.144, 5.108, 20.875], [3.518, 7.103, 20.833], [7.174, 5.712, 24.623], [8.898, 6.147, 15.968], [8.924, 8.478, 22.855], [0.138, 9.866, 21.05], [8.974, 0.834, 20.55], [5.424, 3.227, 22.851], [0.182, 5.713, 24.626], [1.92, 1.753, 24.237], [9.01, 10.009, 19.027], [5.442, 0.928, 20.537], [7.167, 8.936, 19.135], [5.573, 7.755, 19.54], [0.175, 9.594, 23.131], [0.169, 0.458, 24.606], [8.926, 7.01, 24.251], [0.058, 8.566, 19.45], [7.173, 4.346, 23.148], [7.144, 9.797, 21.013], [3.671, 2.901, 24.666], [0.178, 8.156, 24.664], [0.804, 9.275, 14.224], [1.729, 10.086, 16.154], [10.222, 8.018, 17.416], [9.002, 2.226, 18.856], [0.22, 3.446, 16.967], [8.741, 3.69, 15.791], [2.06, 2.166, 16.328], [3.656, 3.52, 17.064], [6.699, 10.121, 15.326], [8.877, 7.782, 16.378], [3.886, 8.483, 17.374], [2.789, 8.111, 14.764], [7.404, 1.331, 16.387], [4.783, 5.169, 18.799], [3.232, 9.244, 15.958], [1.927, 2.076, 18.73], [0.918, 5.824, 17.162], [5.256, 5.045, 16.674], [7.852, 2.236, 12.729]]}, "structure_after_r2SCAN": {"cell_angstrom": [10.5, 10.5, 30.0], "elements": "Si O O Si O O O O O O O O O O Si O O O O Si O Si O Si O O O Si O O Si O Si Si O O O O O Si O O Si Si Si Si Si O O O O O O Si Si O O O Si Si Si Si O O O O O O Si Si O O O O O Hf O O Hf Hf O O O Hf Hf O Hf O Hf O O Hf O O O O O O O O O O Hf Hf O Hf O Hf Hf Hf O O Hf O O O O O O O O Hf O O O O O O Hf O O Hf O Hf Hf O Hf O Hf Hf Hf O O O Pb O O O O Pb Pb O Pb V O O O O V O Pb Pb O", "tags": "0110000011001011011111110101001001100110111010111110011011000011000001101222211212122212221112222212212111211111211122111211212112221111222121221111111111111111111", "positions_angstrom": [[5.218, 5.362, 8.094], [1.218, 6.014, 11.665], [8.08, 3.877, 9.372], [4.324, 3.213, 6.205], [1.137, 1.319, 6.02], [6.629, 0.207, 6.223], [0.399, 10.289, 8.175], [4.559, 6.758, 7.535], [2.537, 4.419, 9.966], [5.436, 2.526, 19.217], [2.836, 3.386, 5.563], [2.194, 7.564, 6.75], [0.845, 8.083, 9.998], [7.838, 1.337, 8.34], [1.562, 3.234, 9.433], [9.511, 6.092, 10.144], [4.456, 1.588, 6.333], [9.097, 9.288, 9.943], [5.953, 6.877, 11.939], [9.242, 1.532, 12.112], [5.417, 5.427, 9.708], [4.478, 9.768, 9.496], [3.918, 0.274, 10.616], [6.405, 2.566, 12.003], [0.028, 6.51, 5.602], [9.37, 10.44, 12.367], [10.154, 7.907, 7.756], [0.123, 6.966, 10.967], [5.563, 3.87, 5.329], [4.366, 4.037, 7.627], [1.704, 2.121, 12.104], [4.326, 9.26, 6.382], [7.028, 4.199, 6.03], [9.4, 4.797, 9.182], [9.77, 7.842, 12.042], [3.38, 8.829, 8.747], [7.637, 2.713, 6.239], [5.516, 8.732, 10.17], [6.055, 4.163, 12.011], [1.472, 2.885, 6.299], [3.825, 5.594, 11.858], [7.344, 9.019, 11.987], [5.854, 8.484, 11.732], [0.607, 7.782, 6.432], [2.421, 4.935, 11.512], [0.201, 0.11, 6.553], [8.877, 9.121, 11.572], [7.196, 3.91, 17.469], [0.173, 2.062, 12.677], [5.229, 1.623, 12.603], [4.82, 9.448, 12.595], [1.792, 2.91, 7.891], [9.182, 0.542, 6.242], [5.352, 5.489, 11.344], [7.909, 2.277, 9.623], [9.522, 5.233, 7.652], [6.538, 2.104, 10.454], [1.697, 1.991, 10.472], [10.381, 8.952, 8.988], [7.81, 1.194, 6.738], [5.103, 0.162, 6.775], [3.623, 8.076, 7.321], [0.087, 3.818, 9.601], [9.146, 1.746, 10.517], [5.194, 0.178, 8.382], [0.514, 9.245, 5.718], [6.644, 5.122, 7.326], [0.252, 3.848, 5.826], [9.777, 5.136, 6.064], [4.181, 0.425, 12.218], [2.202, 3.63, 12.458], [8.309, 4.967, 5.343], [9.854, 5.234, 18.911], [5.525, 8.577, 23.032], [5.526, 5.858, 22.847], [2.028, 7.112, 24.429], [2.027, 5.859, 22.847], [7.504, 8.526, 17.194], [9.14, 5.924, 20.67], [5.523, 1.857, 24.42], [7.329, 1.912, 20.753], [3.773, 0.564, 24.785], [3.908, 9.974, 21.01], [7.274, 9.695, 23.317], [0.275, 4.45, 23.335], [2.022, 3.332, 23.038], [3.583, 8.563, 19.524], [7.272, 3.004, 24.855], [9.022, 1.857, 24.423], [9.025, 3.335, 23.042], [3.693, 2.007, 20.902], [3.717, 3.501, 19.378], [8.683, 7.62, 19.749], [7.274, 8.259, 24.851], [2.018, 0.609, 22.834], [9.029, 5.863, 22.853], [9.022, 0.61, 22.834], [2.027, 8.579, 23.031], [0.286, 7.214, 21.052], [0.273, 3.004, 24.856], [5.523, 0.606, 22.833], [6.163, 0.172, 18.883], [3.775, 4.447, 23.327], [2.045, 0.839, 20.673], [0.27, 4.61, 21.194], [5.393, 6.071, 20.721], [3.776, 8.261, 24.85], [1.955, 6.039, 20.774], [7.22, 2.114, 18.394], [0.305, 3.404, 19.317], [4.516, 10.384, 15.49], [3.78, 4.687, 21.18], [5.526, 7.111, 24.43], [1.899, 7.372, 19.141], [2.696, 0.964, 12.728], [1.998, 4.738, 19.199], [7.272, 0.562, 24.79], [3.778, 5.816, 24.802], [0.36, 1.985, 20.863], [1.938, 9.856, 19.313], [9.295, 8.724, 15.1], [3.776, 9.695, 23.313], [7.251, 5.227, 21.056], [3.618, 7.212, 21.01], [7.276, 5.816, 24.807], [8.961, 6.201, 16.178], [9.026, 8.582, 23.039], [0.245, 9.962, 21.219], [9.099, 0.931, 20.743], [5.525, 3.331, 23.036], [0.283, 5.816, 24.81], [2.022, 1.857, 24.422], [9.111, 10.113, 19.212], [5.53, 1.0, 20.718], [7.274, 9.019, 19.331], [5.678, 7.835, 19.706], [0.277, 9.697, 23.315], [0.27, 0.562, 24.79], [9.028, 7.114, 24.436], [0.164, 8.665, 19.621], [7.275, 4.449, 23.332], [7.236, 9.869, 21.187], [3.773, 3.005, 24.851], [0.28, 8.26, 24.849], [0.895, 9.394, 14.45], [1.898, 10.189, 16.304], [10.339, 8.12, 17.548], [9.111, 2.336, 19.051], [0.337, 3.519, 17.16], [8.872, 3.769, 16.018], [2.176, 2.273, 16.537], [3.76, 3.635, 17.252], [6.896, 10.177, 15.511], [8.989, 7.841, 16.534], [3.967, 8.522, 17.506], [2.85, 8.192, 14.866], [7.596, 1.366, 16.582], [4.922, 5.242, 18.994], [3.369, 9.288, 16.08], [2.046, 2.158, 18.905], [1.083, 5.911, 17.374], [5.388, 5.13, 16.878], [7.872, 2.232, 12.712]]}, "run_times": ["melt and quench of 2 cells with the learned potential PET-MAD, 64 runs (163 atoms): 3,244 to 5,828 s each on 4 vCPUs (AMD EPYC, Intel Xeon).", "r²SCAN relaxation, 127 runs (163 atoms): 108 to 819 s each on 16 vCPUs (AMD EPYC, Intel Xeon).", "HSE06 single point, 4 runs (163 atoms): 756 to 891 s each on 16 vCPUs (AMD EPYC)."]}